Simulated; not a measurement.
{"formula": "K2NaAsI6", "space_group": "R3", "property": "electric field gradients and quadrupole couplings", "method": {"name": "r²SCAN+rVV10", "program": "dft", "known_error": "In our tests on 74 crystals, 83 quadrupole couplings of various elements lay typically 10% from the measured ones, and within 25% four times in five, though small ones can be far off."}, "notes": ["The gradients are for atoms at rest. Vzz is the tensor's principal value of largest size. A coupling is the size of eQVzz/h, for the isotope's tabulated quadrupole moment Q (Stone, IAEA, INDC(NDS)-0833, 2021). A site's number counts its element's sites in the structure's order.", "Spin–orbit coupling is left out, which can move the gradients at and beside I. In our tests it moved some heavy elements' by next to nothing, and Bi's in Bi₂Se₃ by over half.", "The remaining notes are on the crystal's structure and ground state.", "The gap of a halide in r²SCAN+rVV10 is typically 25 to 35% too narrow, by our tests.", "With spin–orbit coupling a gap in r²SCAN+rVV10 is usually too narrow, so it needn't be nearer the real one than the gap without."], "values": {"sites": {"K1": {"Vzz_1e21_V_per_m2": 1.09, "asymmetry": 0.0, "isotope": "39K", "quadrupole_coupling_size_MHz": 1.59, "highest_NQR_line_MHz": 0.794}, "K2": {"Vzz_1e21_V_per_m2": 1.01, "asymmetry": 0.0, "isotope": "39K", "quadrupole_coupling_size_MHz": 1.47, "highest_NQR_line_MHz": 0.735}, "Na": {"Vzz_1e21_V_per_m2": 0.199, "asymmetry": 0.0, "isotope": "23Na", "quadrupole_coupling_size_MHz": 0.501, "highest_NQR_line_MHz": 0.25}, "As": {"Vzz_1e21_V_per_m2": -0.32, "asymmetry": 0.0, "isotope": "75As", "quadrupole_coupling_size_MHz": 2.42, "highest_NQR_line_MHz": 1.21}, "I1": {"Vzz_1e21_V_per_m2": 47.2, "asymmetry": 0.03, "Vzz_axis": "towards a neighbouring As", "isotope": "127I", "quadrupole_coupling_size_MHz": 785, "highest_NQR_line_MHz": 236}, "I2": {"Vzz_1e21_V_per_m2": 47.2, "asymmetry": 0.02, "Vzz_axis": "towards a neighbouring As", "isotope": "127I", "quadrupole_coupling_size_MHz": 785, "highest_NQR_line_MHz": 236}}}, "structure": {"cell": {"a": 8.37, "c": 19.314}, "sites": [["K", "3a", 0, 0, 0], ["K", "3a", 0, 0, 0.4888], ["Na", "3a", 0, 0, 0.2294], ["As", "3a", 0, 0, 0.7257], ["I", "9b", 0.0214, 0.4235, 0.4758], ["I", "9b", 0.0891, 0.7279, 0.3067]], "relaxed_in": "r²SCAN+rVV10", "starting_structure": "a calculated one from the Alexandria database"}, "ground_state": {"method": "r²SCAN+rVV10", "program": "dft", "energy_above_hull_meV_per_atom": 47, "magnetic_order": "none"}, "notes_on_the_results": {"notes": ["By Löwdin's projections, I1's p orbital along the axis of Vzz holds 1.57 electrons, and the two across it 1.93 each on average; I2's p orbital along the axis of Vzz holds 1.57 electrons, and the two across it 1.94 each on average. These counts move charge from anions to cations, so they compare only between sites with like neighbours, and to about 0.03 electron. In our tests such counts followed large changes of a gradient, but not always those of about 10%."]}, "run_times": {"this_property": ["r²SCAN+rVV10 single point with electric field gradients (10 atoms, 98 k-points): 60 s on 4 vCPUs (Intel Xeon).", "r²SCAN+rVV10 single point (10 atoms, 98 k-points): 73 s on 4 vCPUs (Intel Xeon).", "Together these used 8.9 vCPU-minutes."]}}